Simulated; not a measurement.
{"formula": "Ba2ScPt4Ga3", "space_group": "P-4m2", "property": "Bader charges", "method": {"name": "r²SCAN, with Bader's analysis of the density", "program": "our DFT code", "known_error": "In our tests on over 100 crystals, our DFT code's and VASP's mean charges of an element differed by 0.01 e in the median, and by about 0.3 e at most, in perchlorates, where our DFT code's match a calculation with all the electrons."}, "notes": ["Sites are numbered by element in the order of the structure's list, and are given only where an element's atoms differ by 0.05 e or more.", "A Bader charge is not an oxidation state: in a salt it's usually smaller, and in an alloy it also counts how the atoms share the space.", "Our own script averages the atoms' charges, and gives any maximum of the density on a bond between two like atoms of a non-metal or metalloid to those atoms.", "Electrons between the atoms, as in an electride, count as an atom's unless the density has a maximum there.", "The values leave out spin–orbit coupling."], "values": {"mean_charges_e": {"Ba": 1.27, "Sc": 1.56, "Pt": -1.3, "Ga": 0.36}, "charges_of_unlike_sites_e": {"Pt1": -0.95, "Pt2": -0.95, "Pt3": -1.64, "Ga1": 0.21, "Ga2": 0.44}, "mean_basin_volumes_Å3": {"Ba": 24.4, "Sc": 11.9, "Pt": 26.9, "Ga": 16.0}}, "structure": {"cell": {"a": 4.436, "c": 10.995}, "sites": [["Ba", "2g", 0, 0.5, 0.263], ["Sc", "1a", 0, 0, 0], ["Pt", "1c", 0.5, 0.5, 0.5], ["Pt", "1d", 0, 0, 0.5], ["Pt", "2g", 0, 0.5, 0.8615], ["Ga", "1b", 0.5, 0.5, 0], ["Ga", "2g", 0, 0.5, 0.6151]], "relaxed_in": "r²SCAN", "starting_structure": "a calculated one from the Alexandria database"}, "ground_state": {"method": "r²SCAN", "program": "our DFT code", "energy_above_hull_meV_per_atom": 79, "magnetic_order": "none"}, "run_times": {"this_property": ["Our DFT code, r²SCAN single point with Bader charges (10 atoms, 384 k-points): 44 s on 4 vCPUs (AMD EPYC)."]}}